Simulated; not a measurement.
{"material": "amorphous Si₈₆Sr₁₄ oxynitride with 71% N", "family": "silicate glasses and oxynitrides", "design": {"base": "Si", "second": "Sr", "second_percent": 14, "third": null, "third_percent": 0, "fourth": null, "fourth_percent": 0, "nitrogen": 71}, "nominal_atomic_percent": {"N": 41.08, "O": 16.78, "Si": 36.25, "Sr": 5.9}, "method": "One cell of this glass, which learned potentials quenched from the melt and DFT then relaxed. One cell's values scatter about the glass's. Springs kept the hot anions from pairing. So fast a quench leaves more disorder than a real glass has, and the composition may really crystallise or unmix. VASP then calculated the cells in r²SCAN+rVV10 at one k-point, without spin. A cell counts as relaxed if no force is over 0.15 eV/Å. A learned potential proposes how the ions follow a strain or a field, and directions in which it slides are pinned. That can leave one cell's modulus a fifth too high. The moduli are Voigt's averages, an upper bound. Neighbours are counted within 1.32 times the cation's usual distance to its three nearest anions, and their means are over the cations. The mean bond length averages each kind of bond's median. The formation energy is from the elements' crystals and molecules, whose runs had their own cutoff and k-meshes, with no correction. The electrons' responses are plain r²SCAN's. The spectrum is of independent electrons on a finer mesh, with the empty bands raised by HSE06's shift. Tauc's line is fitted where α is 30,000 to 200,000 per cm, and no gap is given where it ends well below the cells' lowest transitions. The index is at 633 nm, from ε∞ in a finite field, with that spectrum's dispersion.", "check_against_measurements": {"summary": "Against measurements on dense films and bulk glasses of oxides and oxynitrides, this method's mean error, and its root-mean-square error in a change, were: density 1% low and 5% (45 cases); Young's modulus 18% low and 21% (29 cases); index 1% high and 3% (34 cases); dielectric constant κ 3% low and 37% (76 cases); Tauc gap 13% low and 23% (31 cases, and 1 with no value). Over amorphous materials of all sorts, they were 1% high and 2% for 50 bond lengths, and 1% high and 13% for 53 coordination numbers. No formation energy or thermal conductivity was compared.", "properties": {"density": {"bar": "met", "least_change_taken_as_resolved": "12%"}, "Young's modulus": {"bar": "missed, with an error in a change of 21% (23% among films), against a bar of 11% and 64% for predicting no change", "least_change_taken_as_resolved": "26%"}, "refractive index": {"bar": "missed, with an error in a change of 4.1% among films, against a bar of 3.5% and 19% for predicting no change", "least_change_taken_as_resolved": "7%"}, "dielectric constant κ": {"bar": "missed, with an error in a change of 37% (45% among films), against a bar of 15% and 90% for predicting no change", "least_change_taken_as_resolved": "45%"}, "Tauc gap": {"bar": "missed, with an error in a change of 23%, against a bar of 9% and 39% for predicting no change", "least_change_taken_as_resolved": "26%"}, "mean bond length": {"bar": "missed, with an error in a change of 2.7% among films, against a bar of 2% and 22% for predicting no change", "least_change_taken_as_resolved": "4%"}, "mean coordination number": {"bar": "missed, with an error in a change of 13% (15% among films), against a bar of 10% and 69% for predicting no change", "least_change_taken_as_resolved": "17%"}}}, "atoms_in_the_cell": {"N": 42, "O": 17, "Si": 37, "Sr": 6}, "density_g_per_cm3": 3.236, "youngs_modulus_gpa": 193.059, "mean_coordination": 4.419, "mean_bond_length_angstrom": 1.937, "formation_energy_ev_per_atom": -1.669, "static_dielectric_constant": 8.786, "refractive_index": 1.906, "tauc_gap_ev": 4.79, "bulk_modulus_gpa": 126.4, "shear_modulus_gpa": 77.506, "electronic_dielectric_constant": 3.539, "hse06_gap_between_levels_at_gamma_ev": 4.232, "failures": [], "structure_from_the_learned_potential": {"cubic_cell_side_angstrom": 10.759, "positions_angstrom": {"N": [[10.452, 1.978, 7.475], [5.168, 7.711, 6.42], [5.351, 4.459, 0.372], [5.646, 3.441, 2.627], [10.524, 5.799, 1.19], [1.431, 7.3, 5.935], [4.863, 0.772, 2.529], [0.605, 10.711, 10.596], [4.823, 8.313, 0.684], [9.332, 3.588, 5.501], [2.997, 7.176, 8.342], [4.988, 8.55, 3.429], [2.182, 1.582, 3.302], [6.297, 9.947, 5.784], [5.365, 8.796, 8.626], [6.224, 6.206, 2.435], [9.949, 8.566, 1.256], [8.078, 4.363, 1.057], [0.922, 7.509, 3.246], [6.061, 10.689, 10.465], [0.934, 8.475, 8.657], [8.834, 5.825, 3.439], [8.678, 5.983, 6.583], [10.292, 0.441, 2.389], [6.651, 4.773, 4.92], [3.92, 3.544, 4.903], [1.127, 9.975, 4.647], [2.946, 10.108, 1.937], [7.222, 7.598, 4.701], [2.269, 2.424, 8.721], [7.62, 1.389, 1.946], [7.54, 2.171, 9.83], [5.465, 5.903, 8.656], [9.919, 3.344, 2.78], [7.747, 3.367, 7.313], [3.394, 2.357, 0.709], [9.58, 4.388, 9.564], [7.412, 8.102, 10.319], [6.34, 1.918, 4.603], [2.271, 1.423, 6.087], [9.753, 8.499, 5.423], [1.891, 7.696, 0.515]], "O": [[10.588, 1.541, 4.584], [1.351, 0.084, 8.08], [5.278, 3.227, 8.742], [3.248, 4.54, 9.81], [8.321, 0.937, 6.151], [2.841, 9.472, 6.791], [2.988, 9.723, 9.993], [3.801, 10.426, 4.691], [9.614, 2.181, 0.453], [3.179, 4.749, 2.167], [0.88, 5.905, 9.445], [7.827, 8.394, 7.295], [1.235, 3.709, 4.815], [1.091, 3.704, 0.174], [6.139, 1.279, 7.428], [7.248, 8.733, 2.058], [8.649, 10.399, 0.367]], "Si": [[4.194, 10.069, 3.172], [2.566, 2.582, 4.78], [7.275, 6.087, 3.852], [7.99, 4.56, 6.018], [3.153, 8.919, 0.693], [8.5, 7.512, 5.928], [4.177, 3.786, 1.465], [6.701, 2.569, 8.363], [0.56, 8.212, 4.737], [0.77, 0.576, 3.635], [10.476, 3.157, 4.364], [5.735, 8.4, 4.979], [2.461, 10.523, 5.6], [1.776, 7.246, 9.59], [5.963, 9.015, 10.229], [9.37, 1.915, 2.02], [2.396, 3.164, 10.173], [3.225, 1.143, 1.933], [5.797, 7.837, 2.037], [6.203, 1.756, 2.859], [1.326, 1.667, 7.612], [5.516, 3.531, 4.481], [1.413, 9.952, 9.434], [9.361, 4.937, 2.178], [6.248, 8.888, 7.198], [4.839, 4.648, 9.514], [4.669, 7.213, 8.046], [0.11, 4.917, 10.513], [6.661, 0.866, 5.914], [9.089, 2.374, 6.686], [8.69, 3.325, 10.477], [2.025, 8.112, 7.251], [0.456, 7.354, 1.668], [7.341, 0.82, 0.206], [10.317, 10.244, 0.938], [8.312, 8.699, 0.773], [6.498, 4.714, 1.553]], "Sr": [[8.497, 9.869, 3.844], [4.185, 0.736, 8.831], [9.775, 10.085, 7.532], [2.785, 5.936, 4.099], [0.296, 4.97, 7.169], [7.903, 6.183, 8.965]]}}, "structure_relaxed_by_dft": {"cubic_cell_side_angstrom": 10.757, "positions_angstrom": {"N": [[10.447, 1.982, 7.485], [5.164, 7.71, 6.415], [5.363, 4.44, 0.368], [5.642, 3.442, 2.632], [10.52, 5.802, 1.179], [1.439, 7.296, 5.931], [4.864, 0.765, 2.528], [0.604, 10.721, 10.587], [4.822, 8.315, 0.685], [9.327, 3.592, 5.5], [3.003, 7.163, 8.337], [4.992, 8.545, 3.426], [2.179, 1.583, 3.31], [6.295, 9.943, 5.777], [5.359, 8.795, 8.625], [6.237, 6.207, 2.427], [9.949, 8.565, 1.238], [8.083, 4.36, 1.053], [0.909, 7.508, 3.245], [6.063, 10.692, 10.443], [0.933, 8.469, 8.658], [8.845, 5.82, 3.44], [8.675, 5.985, 6.597], [10.299, 0.438, 2.385], [6.652, 4.784, 4.917], [3.913, 3.553, 4.905], [1.125, 9.974, 4.65], [2.942, 10.103, 1.937], [7.236, 7.599, 4.698], [2.271, 2.432, 8.722], [7.613, 1.39, 1.952], [7.534, 2.175, 9.828], [5.476, 5.906, 8.665], [9.924, 3.344, 2.771], [7.737, 3.363, 7.308], [3.39, 2.359, 0.717], [9.586, 4.374, 9.552], [7.403, 8.098, 10.324], [6.33, 1.922, 4.61], [2.272, 1.423, 6.094], [9.759, 8.503, 5.438], [1.892, 7.689, 0.516]], "O": [[10.568, 1.54, 4.58], [1.349, 0.087, 8.08], [5.263, 3.224, 8.735], [3.246, 4.548, 9.827], [8.324, 0.936, 6.151], [2.845, 9.469, 6.796], [2.988, 9.726, 9.991], [3.798, 10.423, 4.691], [9.608, 2.168, 0.454], [3.184, 4.765, 2.158], [0.875, 5.904, 9.43], [7.831, 8.4, 7.303], [1.229, 3.705, 4.817], [1.088, 3.706, 0.178], [6.146, 1.263, 7.439], [7.249, 8.747, 2.061], [8.644, 10.403, 0.371]], "Si": [[4.193, 10.058, 3.171], [2.565, 2.577, 4.783], [7.284, 6.09, 3.846], [7.985, 4.563, 6.022], [3.151, 8.915, 0.694], [8.509, 7.511, 5.934], [4.177, 3.788, 1.46], [6.692, 2.569, 8.364], [0.566, 8.214, 4.742], [0.767, 0.578, 3.639], [10.466, 3.159, 4.359], [5.742, 8.393, 4.975], [2.459, 10.521, 5.603], [1.785, 7.235, 9.587], [5.959, 9.018, 10.226], [9.367, 1.911, 2.024], [2.397, 3.164, 10.177], [3.219, 1.143, 1.942], [5.801, 7.835, 2.032], [6.194, 1.757, 2.864], [1.322, 1.674, 7.617], [5.514, 3.544, 4.488], [1.411, 9.946, 9.433], [9.364, 4.937, 2.172], [6.248, 8.888, 7.201], [4.837, 4.649, 9.514], [4.675, 7.207, 8.04], [0.11, 4.917, 10.502], [6.661, 0.862, 5.914], [9.09, 2.376, 6.687], [8.694, 3.317, 10.469], [2.029, 8.105, 7.252], [0.455, 7.35, 1.663], [7.334, 0.827, 0.214], [10.315, 10.246, 0.929], [8.31, 8.702, 0.771], [6.501, 4.71, 1.552]], "Sr": [[8.513, 9.866, 3.846], [4.164, 0.728, 8.788], [9.781, 10.084, 7.536], [2.75, 5.91, 4.099], [0.302, 4.969, 7.156], [7.918, 6.189, 8.977]]}}, "run_times": ["melt and quench on the learned potential PET-MAD-S 1.6 (with VASP's single points, to correct its pressure), 6 runs (102 atoms): 3,586 to 8,202 s each on 4 vCPUs (AMD EPYC, Intel Xeon).", "r²SCAN+rVV10 relaxation in VASP, 6 runs (102 atoms): 415 to 620 s each on 16 vCPUs (AMD EPYC).", "r²SCAN response to a field in VASP, 4 runs (102 atoms): 1,119 to 3,056 s each on 16 vCPUs (AMD EPYC).", "r²SCAN+rVV10 force constants in VASP, 4 runs (102 atoms): 362 to 670 s each on 16 vCPUs (AMD EPYC, Intel Xeon).", "r²SCAN+rVV10 elastic constants in VASP, 6 runs (102 atoms): 590 to 950 s each on 16 vCPUs (AMD EPYC, Intel Xeon).", "HSE06 levels in VASP, 4 runs (102 atoms): 102 to 177 s each on 16 vCPUs (AMD EPYC, Intel Xeon).", "r²SCAN optical spectrum in VASP, 4 runs (102 atoms): 405 to 576 s each on 16 vCPUs (AMD EPYC, Intel Xeon)."]}